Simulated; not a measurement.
{"property": "capture of carriers at a defect's level", "host": "hexagonal La₂O₃", "formula": "La2O3", "space_group": "P-3m1", "defect": "C on a site of O", "symbol": "C_O", "level": "(-1/-2)", "series": ["Capture at the levels of C_O in hexagonal La₂O₃", "Capture at the (-1/-2) level of C_O in hexagonal La₂O₃, alone and with a neighbouring defect", "Capture at the (-1/-2) level of defects on a site of O in hexagonal La₂O₃", "Capture at the (-1/-2) level of C on an anion's site, in several hosts"], "method": "Every value is calculated by DFT, and not measured, in our plane-wave PAW DFT code. Each is under its method's name: the screened hybrid HSE06; DD-r²SCAN, which is r²SCAN with a share of 1/ε∞ = 0.225 of unscreened exact exchange; the middle-range hybrid HISS; or plain r²SCAN, whose gap is too narrow. The cell has 120 sites, on r²SCAN's lattice, with one mean-value k-point and smooth cutoffs centred on 510 eV (HSE06 and HISS) and 540 eV (DD-r²SCAN and r²SCAN). Each charge's start came from a search of many sites, shapes and spins in r²SCAN and HSE06, on an earlier build. HSE06 relaxed those starts. To find two states that a downhill path joins, one charge's structure is then given the other charge and relaxed. Each method relaxed both states at those spins, and followed each along the line through the minima, with closed shells kept unpolarised. Lower electronic states were searched for at both minima's structures, and not at the other points. The points take a looser SCF tolerance than the default, which moved a test's energy by under 0.2 meV. Where the carrier leaves its orbital on the defect, the difference of the two curves is extended as a straight line. Levels have Kumagai and Oba's correction (Phys. Rev. B 89, 195205), and count from that method's own band edges. The ions beyond the cell are added, as a second vibration that a point charge displaces, to the relaxation energies, Huang–Rhys factors, light, barriers and cross-sections. Cross-sections follow Alkauskas, Yan and Van de Walle (Phys. Rev. B 90, 075202), on each method's anharmonic curves. All take HSE06's electron–phonon coupling with the bands within 26 meV of the edge, uncorrected for the cell's charge, and a point charge's Sommerfeld factor at HSE06's harmonic mean mass. That analysis is by our own code. There is no spin–orbit coupling, dispersion term, vibrational entropy or narrowing of the gap by vibrations.", "lab_check": {"result": "This kind missed most of the marks that were set before it was compared with measurements. Only its levels passed. The figures are HSE06's, mostly for Si, Ge and GaN, and no gate oxide or silicon nitride was checked.", "levels": "Passed in HSE06 and DD-r²SCAN, and missed in the other two. 55 of 57 were found, and missed by 0.13 eV on average (10% of the gap), and by up to 0.67. DD-r²SCAN's missed by 0.13, HISS's by 0.18 and r²SCAN's by 0.28. Differences within a host missed by 0.14 eV, which is 90% of their mean size, though those over 0.2 eV had the right sign in 93% of pairs. The only three in oxides (Ga₂O₃ and ZnO) were all about 0.4 eV too shallow (34 to 71% of their depth). HSE06's gaps of GaN and AlN are 8% too narrow, and the other hybrids' 5 to 16% too wide. Oxides' gaps may be further off.", "relaxation_energies": "Missed. 20 were too large by 0.17 eV on average (53% of the measured mean), as an offset and not a factor, and the other hybrids' were larger still. In GaN about 0.07 eV of that comes from how the measured ones are defined. Changes within a host were good to 28%, and those over 0.1 eV had the right sign in 96% of pairs. Ten phonon energies were 37% too low, largely as they leave out the ions beyond the cell.", "light": "Missed. All 16 energies were too low, by 0.45 eV on average (17%; DD-r²SCAN's missed by 12% and HISS's by 11%) and by up to 1.3 in ZnO, though changes over 0.2 eV within a host all had the right sign. Ten widths in GaN were within 11% on average, but their order was unreliable.", "cross_sections": "Missed badly. 30 of 44 got a value. The 16 that release under three times their relaxation energy were off by a median factor of 10, and by up to 10⁵. The other 14 were off by a median factor of about 6,000, and by up to 10¹⁰ or more, nearly all too low, as were all 7 at attractive centres.", "barriers": "Missed. The cross-sections' own had a value for only 11, which missed by 0.02 eV on average, or as much as their size. Of the 16 classical barriers on the curves, 8 were under 0.1 eV, and the rest were 0.12 to 2.3 eV. So a high barrier or a small cross-section here doesn't show that the real capture is slow."}, "known_error": "A random sample, of 69 levels of 25 defects, was repeated in HSE06 in a cell about twice as large, at one k-point. In gaps over 2 eV the levels moved by 0.3% of the gap on average, the relaxation energies by 1.5% of their mean and the barriers by 5% of theirs. In narrower gaps those were 1.3%, 7% and 27%, the last mostly in a few cases. Cross-sections typically moved under twofold, but at worst by over 10⁵ (in Ge). By the later, fuller set of those repeats, about one in nine distances between the minima, and one in seven Huang–Rhys factors, moved by 10% or more. Searching 26 crossings in all coordinates changed their barriers by about 20% of their mean, and lowered 5 by over 0.1 eV. In a small cell, VASP's HSE06 repeated 172 sums of the two relaxation energies to 0.3% of their mean in the wider gaps, and to 0.5% in the narrower. In one more it ended in another electronic state, and was 55% higher. A barrier that rests on an extended curve is rough. Searching 61 defects again, with three times the random moves, found a lower state at 7 of their 183 stable charges (4%).", "definitions": "Q is the mass-weighted distance along the straight line from the higher charge's minimum (x = 0) to the lower's (x = 1). A charge's relaxation energy is its energy at the other's structure above its own minimum. Its phonon energy is from the cell's curvature along Q about that minimum, and its Huang–Rhys factor counts the phonons in its relaxation. A barrier on the curves is the least classical energy at which the two states meet, with the carrier at its band's edge. Tunnelling or a crossing off the line can make a real activation energy far lower, and a repulsive centre's field adds to it. Marcus's is (released − λ)²/4λ, for the mean relaxation energy λ, where the two are within twofold. A capture is inverted if it releases more than the final charge's relaxation energy. Light's energies are vertical ones, between the level and that band's edge. They're given where they lie in the gap and both charges keep the carrier on the defect, and don't show that it glows. A width is at half height, for a Gaussian. It takes one vibration along the line for all those in the cell, and so is narrower than they would give wherever soft and stiff ones both take part. A cross-section is for direct capture by many phonons alone, into one final structure, and is the coefficient over √(3kT/m), with the density-of-states mass. It leaves out capture through excited or hydrogen-like states, other vibrations, Auger capture and light, so a real one can be far larger. The carrier is taken to be in its band, though many oxides trap holes by themselves. A host's atom between the sites, with an empty site beside it, has sometimes just swung aside by about 1 Å, with its bonds whole. A small v is a vacancy.", "notes_with_values_in_HSE06_unless_they_name_another_method": ["In this host HSE06 traps a hole with no defect, about 0.29 eV from its band's edge. So a defect binds one only by as much as its level is deeper than that."], "band_gap_eV": {"HSE06": 5.24, "DD-r²SCAN": 6.03, "HISS": 5.89, "r²SCAN": 4.23}, "level_above_valence_band_eV": {"HSE06": 3.62, "DD-r²SCAN": 4.23, "HISS": 4.37, "r²SCAN": 2.95}, "distance_between_the_minima_u½Å": {"HSE06": 2.22, "DD-r²SCAN": 2.15, "HISS": 2.19, "r²SCAN": 2.06}, "longest_move_of_an_atom_Å": {"HSE06": 0.06, "DD-r²SCAN": 0.06, "HISS": 0.06, "r²SCAN": 0.06}, "part_of_each_relaxation_energy_from_ions_beyond_the_cell_eV": 0.31, "states": [{"charge": -1, "net_spin_μB": 1, "structure_in_HSE06": "One C lies on a 6-fold site of O, with 6 La at 2.73 to 2.74 Å and 6 O at 3.20 to 3.21 Å. Only an atom's twelve nearest neighbours are counted, and others may be as near as the last.", "relaxation_energy_eV": {"HSE06": 0.73, "DD-r²SCAN": 0.74, "HISS": 0.76, "r²SCAN": 0.68}, "phonon_energy_meV": {"HSE06": 27, "DD-r²SCAN": 28, "HISS": 28, "r²SCAN": 27}, "Huang_Rhys_factor": {"HSE06": 21.0, "DD-r²SCAN": 20.0, "HISS": 21.0, "r²SCAN": 18.0}}, {"charge": -2, "net_spin_μB": 0, "structure_in_HSE06": "One C lies on a 6-fold site of O, with 6 La at 2.67 to 2.68 Å and 6 O at 3.24 to 3.25 Å. Only an atom's twelve nearest neighbours are counted, and others may be as near as the last.", "relaxation_energy_eV": {"HSE06": 0.73, "DD-r²SCAN": 0.74, "HISS": 0.76, "r²SCAN": 0.68}, "phonon_energy_meV": {"HSE06": 27, "DD-r²SCAN": 28, "HISS": 28, "r²SCAN": 27}, "Huang_Rhys_factor": {"HSE06": 21.0, "DD-r²SCAN": 20.0, "HISS": 21.0, "r²SCAN": 18.0}}], "electron_capture": {"reaction": "C_O(-1) + e⁻ → C_O(-2)", "centre": "repulsive", "energy_released_eV": {"HSE06": 1.62, "DD-r²SCAN": 1.8, "HISS": 1.53, "r²SCAN": 1.28}, "Marcus's_barrier_eV": {"HSE06": 0.27, "DD-r²SCAN": 0.38, "HISS": 0.19, "r²SCAN": 0.13}, "emitted_light_eV": {"HSE06": 0.89, "DD-r²SCAN": 1.06, "HISS": 0.76, "r²SCAN": 0.6}, "its_width_at_0_K_eV": {"HSE06": 0.41, "DD-r²SCAN": 0.42, "HISS": 0.42, "r²SCAN": 0.4}, "absorbed_light_that_frees_the_carrier_eV": {"HSE06": 2.35, "DD-r²SCAN": 2.54, "HISS": 2.29, "r²SCAN": 1.95}, "doubts_on_the_cross_section": "The coupling along the line is very weak, as it is where symmetry forbids it, so other vibrations, or a band just past the edge, may carry the capture. With the coupling at C_O(-1) instead, HSE06 gives 3.4e-24 cm².", "direct_multiphonon_cross_section_at_300_K_cm²": {"HSE06": 1.2e-22, "DD-r²SCAN": 1e-23, "HISS": 7.3e-22, "r²SCAN": 2.9e-21}, "its_range_among_the_hybrids_in_decades": 1.9, "in_HSE06": {"coupling_eV_per_u½Å": 0.0003, "coupling_taken_at": "C_O(-2)", "Sommerfeld_factor_at_300_K": 0.052, "coefficient_at_300_K_cm³_per_s": 1.3e-15, "cross_section_cm²": {"150 K": 1e-23, "450 K": 6.4e-22}, "its_activation_energy_near_300_K_eV": 0.11}}, "hole_capture": {"reaction": "C_O(-2) + h⁺ → C_O(-1)", "centre": "attractive", "energy_released_eV": {"HSE06": 3.62, "DD-r²SCAN": 4.23, "HISS": 4.37, "r²SCAN": 2.95}, "barrier_on_the_curves_eV": {"HSE06": "over 2.5", "DD-r²SCAN": "over 2.5", "HISS": "over 2.5"}, "Marcus's_barrier_eV": {"HSE06": "over 2.5", "DD-r²SCAN": "over 2.5", "HISS": "over 2.5", "r²SCAN": 1.91}, "emitted_light_eV": {"HSE06": 2.89, "DD-r²SCAN": 3.5, "HISS": 3.6, "r²SCAN": 2.27}, "its_width_at_0_K_eV": {"HSE06": 0.41, "DD-r²SCAN": 0.42, "HISS": 0.42, "r²SCAN": 0.4}, "absorbed_light_that_frees_the_carrier_eV": {"HSE06": 4.35, "DD-r²SCAN": 4.97, "HISS": 5.13, "r²SCAN": 3.62}, "doubts_on_the_cross_section": "In HSE06 the capture releases over three times its relaxation energy, where one vibration gives far too little, and other routes usually take over. An attractive centre often captures much faster through its hydrogen-like states.", "direct_multiphonon_cross_section_at_300_K_cm²": {"HSE06": "under 1e-24", "DD-r²SCAN": "under 1e-24", "HISS": "under 1e-24", "r²SCAN": "under 1e-24"}, "in_HSE06": {"coupling_eV_per_u½Å": 0.0046, "coupling_taken_at": "C_O(-1)", "Sommerfeld_factor_at_300_K": 17.0}}, "agreement_between_methods": {"the_level_lies": {"in the gap's upper half": "HSE06, DD-r²SCAN, HISS and r²SCAN"}, "the_lower_barrier_on_the_curves_is": {"the electron's": "HSE06, DD-r²SCAN, HISS and r²SCAN"}, "the_electron's_capture_is": {"inverted": "HSE06, DD-r²SCAN, HISS and r²SCAN"}, "the_hole's_capture_is": {"inverted": "HSE06, DD-r²SCAN, HISS and r²SCAN"}, "range_of_λ_among_the_hybrids_as_percent_of_its_mean": 4}, "atoms_in_HSE06": {"orbital_that_takes_the_carrier": "By Löwdin's projections at x = 0.5 and one k-point, which can make like atoms differ, it has 56% on C1 (mostly p), 6% on La1 (mostly d), 6% on La3 (mostly d), 6% on La4 (mostly d), 6% on La2 (mostly d) and 6% on La5 (mostly d), and 1% on the half of the atoms that is furthest from the defect.", "bonds_and_near_distances_that_change_most_Å_from_-1_to_-2": ["La1–O7 2.387 → 2.458", "O10–La4 2.387 → 2.457", "La2–O9 2.387 → 2.457", "La3–O8 2.387 → 2.457", "La5–O12 2.390 → 2.459", "O11–La6 2.390 → 2.459"], "columns": "atom | place at x = 0, in Å from the defect's middle | move to x = 1, in Å | moments at x = 0 and 1, in μB | Bader charges likewise", "nearest_atoms": ["C1 | 0.00 0.00 0.00 | 0.00 0.00 0.00 | 0.61 0.00 | -1.72 -2.11", "La1 | 1.96 -1.12 1.53 | -0.05 0.03 -0.01 | 0.06 0.00 | 2.07 2.03", "La2 | 1.96 1.12 -1.53 | -0.05 -0.03 0.01 | 0.06 0.00 | 2.07 2.03", "La3 | -1.96 1.12 -1.53 | 0.05 -0.03 0.01 | 0.06 0.00 | 2.07 2.03", "La4 | -1.96 -1.13 1.53 | 0.05 0.03 -0.01 | 0.06 0.00 | 2.07 2.03", "La5 | 0.00 2.27 1.53 | 0.00 -0.06 -0.01 | 0.05 0.00 | 2.07 2.03", "La6 | 0.00 -2.27 -1.53 | 0.00 0.06 0.01 | 0.05 0.00 | 2.07 2.03", "O1 | 0.00 2.29 -2.23 | 0.00 0.04 -0.02 | 0.01 0.00 | -1.40 -1.40", "O2 | 0.00 -2.29 2.23 | 0.00 -0.04 0.02 | 0.01 0.00 | -1.40 -1.40", "O3 | 1.99 -1.16 -2.23 | 0.03 -0.02 -0.02 | 0.01 0.00 | -1.40 -1.40", "O4 | 1.99 1.16 2.23 | 0.03 0.02 0.02 | 0.01 0.00 | -1.40 -1.40", "O5 | -1.99 -1.16 -2.23 | -0.03 -0.02 -0.02 | 0.01 0.00 | -1.40 -1.40", "O6 | -1.99 1.16 2.23 | -0.03 0.02 0.02 | 0.01 0.00 | -1.40 -1.40", "O7 | 3.94 -2.28 2.17 | 0.00 -0.01 0.01 | 0.01 0.00 | -1.40 -1.41", "O8 | -3.95 2.28 -2.17 | 0.00 0.01 -0.01 | 0.01 0.00 | -1.40 -1.41", "O9 | 3.94 2.28 -2.17 | 0.00 0.01 -0.01 | 0.01 0.00 | -1.40 -1.41", "O10 | -3.95 -2.28 2.17 | 0.00 -0.01 0.01 | 0.01 0.00 | -1.40 -1.41", "O11 | 0.00 -4.57 -2.19 | 0.00 0.00 -0.01 | 0.00 0.00 | -1.40 -1.41", "O12 | 0.00 4.57 2.19 | 0.00 0.00 0.01 | 0.00 0.00 | -1.40 -1.41"]}, "curves_in_HSE06": {"columns": "x | Q in u½Å | the cell's energy in eV above its own minimum, of C_O(-1) | of C_O(-2). Brackets mark a point that the curve leaves out, as one charge's electrons are changing their state there or before it, and a dash one that wasn't obtained.", "points": ["-2.45 | -5.44 | 2.602 | (4.867)", "-1.80 | -4.01 | 1.403 | 3.282", "-1.19 | -2.64 | 0.603 | 2.008", "-0.58 | -1.28 | 0.141 | 1.047", "0.00 | 0.00 | 0.000 | 0.422", "0.25 | 0.56 | 0.026 | 0.238", "0.50 | 1.11 | 0.105 | 0.106", "0.75 | 1.67 | 0.236 | 0.026", "1.00 | 2.22 | 0.419 | 0.000", "1.58 | 3.50 | 1.036 | 0.140", "2.19 | 4.87 | 1.991 | 0.600", "2.82 | 6.27 | 3.277 | 1.400", "3.48 | 7.73 | 4.956 | 2.599"]}, "host_crystal": {"primitive_cell_Å": ["3.9352 0.0000 0.0000", "-1.9676 3.4080 0.0000", "0.0000 0.0000 6.1270"], "supercell_matrix": [[2, 4, 0], [2, -2, 0], [-1, -2, -2]], "nearest_image_Å": 13.6, "means_over_directions_in_r²SCAN": {"optical_permittivity": 4.45, "static_permittivity": 26.2, "mean_longitudinal_optical_phonon_meV": 64}, "masses_of_one_band_and_valley_in_HSE06": {"electron": {"density_of_states": 1.0, "harmonic_mean": 1.0}, "hole": {"density_of_states": 2.3, "harmonic_mean": 1.9}}}, "run_times": ["HSE06 relaxation and search for lower electronic states in our DFT code, 3 runs (120 atoms): 26 to 39 s each on one H100.", "HSE06 in our DFT code: both charges' relaxations, the points of both curves, and the searches for lower electronic states (120 atoms): 206 s on one H100.", "HSE06 relaxation of the perfect supercell, and band edges in the primitive cell, in our DFT code (120 atoms): 19 s on one H200.", "HSE06 electron–phonon couplings with the band edges in our DFT code (120 atoms): 203 s on one H100.", "DD-r²SCAN in our DFT code: both charges' relaxations, the points of both curves, and the searches for lower electronic states (120 atoms): 277 s on one H100.", "DD-r²SCAN relaxation of the perfect supercell, and band edges in the primitive cell, in our DFT code (120 atoms): 19 s on one H200.", "HISS in our DFT code: both charges' relaxations, the points of both curves, and the searches for lower electronic states (120 atoms): 252 s on one H100.", "HISS relaxation of the perfect supercell, and band edges in the primitive cell, in our DFT code (120 atoms): 31 s on one H200.", "r²SCAN in our DFT code: both charges' relaxations, the points of both curves, and the searches for lower electronic states (120 atoms): 1,170 s on 32 vCPUs (AMD EPYC 9755).", "r²SCAN relaxation of the perfect supercell, and band edges in the primitive cell, in our DFT code (120 atoms): 18 s on 32 vCPUs (AMD EPYC)."]}